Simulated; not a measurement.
{"material": "amorphous Ga₆₀Sn₄₀ oxide", "family": "amorphous oxide semiconductors", "design": {"base": "Sn", "second": "Ga", "second_percent": 60, "third": null, "third_percent": 0, "fourth": null, "fourth_percent": 0}, "nominal_atomic_percent": {"Ga": 22.22, "O": 62.96, "Sn": 14.81}, "method": "One cell of this glass, which learned potentials quenched from the melt and DFT then relaxed. One cell's values scatter about the glass's. Springs kept the hot anions from pairing. So fast a quench leaves more disorder than a real glass has, and the composition may really crystallise or unmix. VASP then calculated the cells in r²SCAN+rVV10 at one k-point, without spin. A cell counts as relaxed if no force is over 0.15 eV/Å. A learned potential proposes how the ions follow a strain or a field, and directions in which it slides are pinned. That can leave one cell's modulus a fifth too high. The moduli are Voigt's averages, an upper bound. Neighbours are counted within 1.32 times the cation's usual distance to its three nearest anions, and their means are over the cations. The mean bond length averages each kind of bond's median. The formation energy is from the elements' crystals and molecules, whose runs had their own cutoff and k-meshes, with no correction. The electrons' responses are plain r²SCAN's. The spectrum is of independent electrons on a finer mesh, with the empty bands raised by HSE06's shift. Tauc's line is fitted where α is 30,000 to 200,000 per cm, and no gap is given where it ends well below the cells' lowest transitions. The index is at 633 nm, from ε∞ in a finite field, with that spectrum's dispersion.", "check_against_measurements": {"summary": "Against measurements on dense films and bulk glasses of oxides and oxynitrides, this method's mean error, and its root-mean-square error in a change, were: density 1% low and 5% (45 cases); Young's modulus 18% low and 21% (29 cases); index 1% high and 3% (34 cases); dielectric constant κ 3% low and 37% (76 cases); Tauc gap 13% low and 23% (31 cases, and 1 with no value). Over amorphous materials of all sorts, they were 1% high and 2% for 50 bond lengths, and 1% high and 13% for 53 coordination numbers. No formation energy or thermal conductivity was compared.", "properties": {"density": {"bar": "met", "least_change_taken_as_resolved": "12%"}, "Young's modulus": {"bar": "missed, with an error in a change of 21% (23% among films), against a bar of 11% and 64% for predicting no change", "least_change_taken_as_resolved": "26%"}, "refractive index": {"bar": "missed, with an error in a change of 4.1% among films, against a bar of 3.5% and 19% for predicting no change", "least_change_taken_as_resolved": "7%"}, "dielectric constant κ": {"bar": "missed, with an error in a change of 37% (45% among films), against a bar of 15% and 90% for predicting no change", "least_change_taken_as_resolved": "57%"}, "mean bond length": {"bar": "missed, with an error in a change of 2.7% among films, against a bar of 2% and 22% for predicting no change", "least_change_taken_as_resolved": "4%"}, "mean coordination number": {"bar": "missed, with an error in a change of 13% (15% among films), against a bar of 10% and 69% for predicting no change", "least_change_taken_as_resolved": "17%"}}}, "atoms_in_the_cell": {"Ga": 22, "O": 61, "Sn": 14}, "density_g_per_cm3": 5.888, "youngs_modulus_gpa": 126.276, "mean_coordination": 5.139, "mean_bond_length_angstrom": 1.982, "formation_energy_ev_per_atom": -1.854, "bulk_modulus_gpa": 112.178, "shear_modulus_gpa": 48.109, "failures": [], "structure_from_the_learned_potential": {"cubic_cell_side_angstrom": 10.574, "positions_angstrom": {"Ga": [[5.055, 5.07, 0.285], [5.293, 10.105, 4.411], [2.807, 3.786, 1.554], [9.54, 6.079, 3.718], [7.359, 4.298, 3.201], [0.249, 9.077, 10.265], [2.356, 8.52, 3.253], [0.042, 7.345, 7.841], [1.997, 3.172, 6.859], [2.693, 7.983, 6.308], [1.157, 6.36, 1.369], [3.903, 0.506, 1.843], [10.407, 10.281, 2.713], [1.669, 5.534, 4.395], [6.45, 8.391, 9.509], [3.12, 5.831, 8.562], [3.582, 8.246, 0.135], [1.325, 2.459, 3.593], [8.467, 9.268, 7.571], [10.34, 9.355, 5.437], [5.57, 2.238, 5.302], [5.111, 6.552, 2.469]], "O": [[7.019, 6.718, 10.066], [5.27, 8.01, 1.325], [3.95, 5.245, 1.922], [2.863, 4.461, 5.526], [9.125, 1.858, 6.677], [8.433, 0.173, 1.915], [2.85, 2.006, 2.402], [7.839, 6.015, 4.341], [10.076, 10.173, 7.103], [3.237, 10.173, 0.406], [5.772, 0.42, 1.66], [9.417, 5.957, 7.9], [1.946, 8.521, 9.533], [1.072, 9.575, 4.042], [6.468, 5.335, 1.716], [3.801, 9.812, 3.254], [8.437, 3.293, 4.505], [3.048, 9.567, 7.159], [6.424, 2.161, 9.662], [2.701, 7.203, 4.58], [0.832, 7.981, 6.343], [5.395, 8.84, 5.881], [10.511, 5.329, 5.214], [5.722, 4.679, 9.119], [9.054, 4.903, 2.366], [3.916, 6.427, 10.071], [5.257, 6.682, 4.255], [0.864, 2.698, 5.408], [1.465, 4.691, 0.431], [1.847, 1.458, 7.695], [0.317, 9.141, 1.454], [8.003, 3.97, 7.375], [4.483, 0.764, 5.662], [8.298, 7.678, 2.016], [7.512, 2.635, 2.122], [1.671, 4.196, 3.062], [2.555, 7.589, 1.647], [8.85, 1.535, 9.408], [6.326, 5.981, 6.567], [6.622, 8.959, 3.749], [5.729, 2.659, 7.12], [3.183, 3.968, 8.109], [4.12, 3.357, 0.222], [3.718, 6.607, 7.008], [8.641, 4.6, 10.038], [0.703, 0.306, 9.725], [6.636, 1.031, 4.426], [9.664, 8.499, 8.957], [0.599, 6.675, 3.128], [5.606, 3.879, 4.47], [8.745, 8.291, 5.897], [1.31, 6.079, 8.458], [7.183, 7.953, 7.875], [10.477, 1.604, 2.83], [7.297, 9.717, 10.457], [4.769, 8.903, 9.079], [9.268, 10.345, 4.244], [0.282, 3.518, 7.926], [10.309, 6.602, 0.197], [4.23, 0.937, 8.682], [7.041, 0.061, 7.579]], "Sn": [[10.555, 4.921, 9.469], [6.984, 9.161, 1.822], [5.028, 10.139, 7.36], [7.523, 2.057, 7.934], [10.466, 1.285, 8.146], [4.681, 2.887, 8.917], [8.364, 6.069, 0.878], [8.427, 1.483, 3.594], [4.676, 5.342, 5.619], [7.405, 5.678, 8.309], [9.609, 3.768, 6.116], [6.934, 7.562, 5.297], [2.543, 10.444, 9.014], [7.384, 1.274, 0.551]]}}, "structure_relaxed_by_dft": {"cubic_cell_side_angstrom": 10.557, "positions_angstrom": {"Ga": [[5.066, 5.046, 0.304], [5.267, 10.082, 4.386], [2.805, 3.758, 1.552], [9.524, 6.102, 3.711], [7.33, 4.311, 3.207], [0.249, 9.03, 10.275], [2.302, 8.501, 3.219], [0.05, 7.336, 7.836], [1.996, 3.159, 6.847], [2.699, 7.971, 6.282], [1.187, 6.319, 1.368], [3.894, 0.502, 1.838], [10.376, 10.28, 2.714], [1.664, 5.536, 4.397], [6.434, 8.377, 9.5], [3.127, 5.816, 8.551], [3.59, 8.234, 0.116], [1.312, 2.466, 3.592], [8.45, 9.252, 7.568], [10.327, 9.344, 5.435], [5.55, 2.238, 5.277], [5.054, 6.576, 2.461]], "O": [[7.026, 6.707, 10.05], [5.283, 8.016, 1.297], [3.946, 5.212, 1.937], [2.863, 4.428, 5.511], [9.11, 1.851, 6.668], [8.44, 0.171, 1.906], [2.836, 1.993, 2.414], [7.817, 6.021, 4.33], [10.072, 10.154, 7.113], [3.233, 10.16, 0.391], [5.771, 0.424, 1.656], [9.394, 5.945, 7.887], [1.936, 8.488, 9.508], [1.072, 9.589, 4.056], [6.46, 5.351, 1.717], [3.781, 9.778, 3.234], [8.41, 3.297, 4.512], [3.031, 9.557, 7.145], [6.404, 2.139, 9.644], [2.702, 7.186, 4.559], [0.833, 7.963, 6.327], [5.365, 8.823, 5.87], [10.487, 5.333, 5.211], [5.723, 4.664, 9.105], [9.05, 4.901, 2.37], [3.934, 6.408, 10.061], [5.245, 6.675, 4.251], [0.842, 2.705, 5.403], [1.469, 4.652, 0.413], [1.838, 1.451, 7.685], [0.398, 9.134, 1.489], [7.988, 3.961, 7.378], [4.451, 0.768, 5.64], [8.335, 7.689, 1.998], [7.494, 2.64, 2.114], [1.653, 4.208, 3.05], [2.597, 7.547, 1.638], [8.834, 1.538, 9.411], [6.32, 5.953, 6.547], [6.614, 8.935, 3.737], [5.712, 2.659, 7.097], [3.176, 3.956, 8.103], [4.124, 3.322, 0.231], [3.723, 6.591, 6.992], [8.638, 4.58, 10.04], [0.691, 0.294, 9.722], [6.624, 1.023, 4.417], [9.622, 8.475, 8.963], [0.611, 6.695, 3.12], [5.602, 3.879, 4.433], [8.729, 8.279, 5.889], [1.312, 6.054, 8.435], [7.152, 7.927, 7.848], [10.439, 1.627, 2.822], [7.298, 9.715, 10.426], [4.751, 8.89, 9.058], [9.24, 10.343, 4.256], [0.278, 3.507, 7.923], [10.315, 6.602, 0.198], [4.211, 0.939, 8.657], [7.024, 0.062, 7.56]], "Sn": [[10.539, 4.908, 9.455], [6.994, 9.15, 1.816], [5.009, 10.13, 7.341], [7.507, 2.053, 7.92], [10.445, 1.286, 8.149], [4.673, 2.879, 8.902], [8.363, 6.059, 0.88], [8.409, 1.496, 3.594], [4.67, 5.326, 5.601], [7.386, 5.677, 8.29], [9.587, 3.772, 6.113], [6.914, 7.558, 5.3], [2.528, 10.415, 8.994], [7.381, 1.279, 0.552]]}}, "run_times": ["melt and quench on the learned potential PET-MAD-S 1.6 (with VASP's single points, to correct its pressure), 6 runs (97 to 100 atoms): 1,866 to 4,691 s each on 16 vCPUs (AMD EPYC, Intel Xeon).", "r²SCAN+rVV10 relaxation in VASP, 6 runs (97 to 100 atoms): 570 to 1,600 s each on 16 vCPUs (AMD EPYC, Intel Xeon).", "r²SCAN response to a field in VASP, 4 runs (97 to 100 atoms): 1,755 to 3,491 s each on 16 vCPUs (AMD EPYC, Intel Xeon).", "r²SCAN+rVV10 force constants in VASP, 4 runs (97 to 100 atoms): 1,611 to 1,806 s each on 16 vCPUs (AMD EPYC).", "r²SCAN+rVV10 elastic constants in VASP, 6 runs (97 to 100 atoms): 2,476 to 2,940 s each on 16 vCPUs (AMD EPYC).", "HSE06 levels in VASP, 4 runs (97 to 100 atoms): 246 to 396 s each on 16 vCPUs (AMD EPYC).", "r²SCAN optical spectrum in VASP, 4 runs (97 to 100 atoms): 2,140 to 2,613 s each on 16 vCPUs (AMD EPYC)."]}